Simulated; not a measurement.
{"material": "amorphous Ga₀.₅Si₀.₅O₁.₀₇N₀.₄₆ on monolayer MoS₂", "family": "amorphous insulators on monolayer channels", "design": {"channel": "MoS2", "host": "Si", "guest": "Ga", "share": 0.5, "nitrogen": 0.3}, "what": "one periodic stack of amorphous Ga₀.₅Si₀.₅O₁.₀₇N₀.₄₆ and monolayer MoS₂, with two interfaces", "formula": "Ga27Mo12H8N25O61S24Si27", "method": "A stack is periodic, with one perfect trigonal prismatic sheet of 12 formula units between the two faces of a film of the insulator. The film was melted and quenched alone by the learned potential PET-MAD, with every mass set to 25 u, and four hydrogens on each face, which extra anions balance (two H₂O in an oxide). Restraints kept it within 21 Å, the anions apart, and each hydrogen on an anion near its face. That potential, with D3's dispersion, laid the sheet on the film and set the stack's height. Then r²SCAN+rVV10 relaxed its atoms for up to about eight steps at Γ, and r²SCAN at one other k-point lined up the sheet and the film's middle by the potentials at their atoms. The insulator's edges are medians over 6 cells of the glass alone, which PET-MAD quenched and r²SCAN relaxed. They are from PBE0 with 1/ε∞ of exact exchange, in one snapshot of PET-MAD's zero-point and 300 K vibrations. The sheet is cut from the 2H crystal, as r²SCAN+rVV10 relaxes that. Its edges are the free sheet's in HSE06, each moved as spin–orbit coupling moves r²SCAN's. The code is our DFT code, but for the crystal, the spin–orbit shifts and the glass's ε∞, which are VASP's.", "check_against_measurements": {"summary": "This method failed its check, against 20 barriers for holes by photoemission on MoS₂ and WS₂ of one or more layers. A change of insulator was 1.31 eV off (root mean square), where 0.5 was allowed and predicting no change gives 1.28. The values were 1.0 eV off, and the worst, one each of TiO₂ and ZnO, 2.5 eV. Three changes of channel on silica were 0.95 eV off, against 0.57. Six conduction edges by internal photoemission were from 0.4 eV too low to 1.4 eV too high. These figures are from before hydrogen was tethered to the anions in the melt. The channel's gap, which the barrier for electrons subtracts, is unchecked, as are the density, the permittivity and the bonds.", "properties": {}}, "caveats": ["The barriers rest on the dipoles of the film's faces, which the potential and the assumed amount of hydrogen set, and the standard errors leave that out. The potential feels no long-range field, and nothing keeps a film unpolarised. So a stack's barriers are for the film's middle, between faces whose own can differ by 2 eV. An insulator that is grown on a sheet may meet it quite differently, and its screening of the sheet's gap isn't included.", "A stack has a gap if r²SCAN gives it over 0.3 eV at its one k-point. The others are averaged in, and the mean is unsound if they are the majority.", "By our own rule, a cell is partly crystallised if its cations' strongest Bragg peak is over half a perfect crystal's. Glassy ones have 0.15 to 0.4 of it, and some lie between.", "The hybrid's gaps of these glasses can miss those of real films by about 2 eV either way. Silica's is 9.9 eV against a measured 8.9 (Afanas'ev and Stesmans, 2000).", "The quick quench leaves defects in some films, such as molecules of water, or silicon with under four anions."], "against_photoemission": "This very pair wasn't compared. In the check's SiO₂ on monolayer MoS₂, the insulator's conduction edge over the channel's valence edge is 1.41 eV above one group's measured value. In the check's SiO₂ on multilayer MoS₂, the insulator's conduction edge over the channel's valence edge is 0.97 eV above one group's measured value. Nitrogen moves the valence edge, and this design may miss by another amount.", "this_stack": {"electron_barrier_ev": 2.174, "hole_barrier_ev": 1.031, "r2scan_gap_at_one_k_point_ev": 1.198}, "mean_of_all_stacks": {"electron_barrier_ev": 1.53, "hole_barrier_ev": 1.676, "percent_with_a_gap": 81.25}, "partly_crystallised": false, "strongest_bragg_peak_of_the_cations": 0.132, "closest_pair_across_without_hydrogen": {"atoms": "S–Ga", "angstrom": 2.66}, "hydrogens_on_no_anion": 0, "oxygens_with_two_or_more_hydrogens": 0, "silicons_with_under_four_anions": 1, "quench_ps": 14.7, "structure_from_learned_potential": {"lattice_angstrom": [[11.0, 0.0, 0.0], [-5.5, 9.526, 0.0], [0.0, 0.0, 27.817]], "sites_fractional": [["Mo", 0.1582, 0.6668, 0.0501], ["S", 0.8248, 0.3324, 0.9941], ["S", 0.8236, 0.3337, 0.1059], ["Mo", 0.3246, 0.9993, 0.0496], ["S", 0.9926, 0.6669, 0.9941], ["S", 0.9909, 0.6657, 0.1057], ["Mo", 0.1578, 0.1667, 0.0503], ["S", 0.8245, 0.8349, 0.9952], ["S", 0.8245, 0.8316, 0.1061], ["Mo", 0.3247, 0.5006, 0.0494], ["S", 0.9904, 0.1671, 0.9955], ["S", 0.9922, 0.1676, 0.1069], ["Mo", 0.4911, 0.8331, 0.0498], ["S", 0.1567, 0.5004, 0.9942], ["S", 0.1595, 0.5013, 0.106], ["Mo", 0.4916, 0.3328, 0.0488], ["S", 0.1561, 0.9994, 0.9944], ["S", 0.1584, 0.9996, 0.1058], ["Mo", 0.6576, 0.6656, 0.0496], ["S", 0.3233, 0.3328, 0.9937], ["S", 0.3265, 0.3348, 0.1052], ["Mo", 0.8246, 0.0003, 0.0511], ["S", 0.4915, 0.667, 0.9938], ["S", 0.4911, 0.6667, 0.1053], ["Mo", 0.6581, 0.1666, 0.0498], ["S", 0.3244, 0.8325, 0.9939], ["S", 0.3249, 0.8339, 0.1057], ["Mo", 0.8257, 0.4997, 0.0492], ["S", 0.4919, 0.1655, 0.9934], ["S", 0.4913, 0.1672, 0.1052], ["Mo", 0.9911, 0.832, 0.0501], ["S", 0.6591, 0.5006, 0.9931], ["S", 0.6587, 0.4975, 0.1042], ["Mo", 0.9913, 0.3339, 0.0506], ["S", 0.6592, 0.0, 0.9945], ["S", 0.6567, 0.0005, 0.106], ["O", 0.7431, 0.0521, 0.7432], ["O", 0.4737, 0.849, 0.7782], ["Si", 0.5131, 0.4551, 0.3184], ["Si", 0.2913, 0.494, 0.8311], ["N", 0.8697, 0.5531, 0.5268], ["Ga", 0.8681, 0.6629, 0.8432], ["N", 0.0538, 0.1813, 0.3485], ["Ga", 0.1806, 0.3899, 0.7224], ["O", 0.3235, 0.4282, 0.5105], ["Ga", 0.2271, 0.2823, 0.389], ["Si", 0.7555, 0.9733, 0.2701], ["Si", 0.5496, 0.0114, 0.5828], ["O", 0.4062, 0.3322, 0.6151], ["O", 0.4553, 0.3143, 0.2875], ["Ga", 0.4647, 0.8727, 0.5044], ["O", 0.9198, 0.2268, 0.6464], ["Ga", 0.0338, 0.7106, 0.7284], ["Si", 0.3045, 0.0961, 0.4183], ["Si", 0.2666, 0.152, 0.632], ["O", 0.8095, 0.0136, 0.4015], ["O", 0.9703, 0.4685, 0.6064], ["Si", 0.0005, 0.8822, 0.6667], ["N", 0.9638, 0.7407, 0.7863], ["O", 0.1763, 0.3315, 0.8417], ["Si", 0.999, 0.145, 0.6672], ["N", 0.5746, 0.7786, 0.7046], ["Ga", 0.059, 0.5001, 0.8821], ["Si", 0.9539, 0.3897, 0.6587], ["Si", 0.0362, 0.5511, 0.4024], ["Ga", 0.7766, 0.5236, 0.6601], ["N", 0.3083, 0.2365, 0.4444], ["O", 0.3222, 0.8145, 0.4634], ["O", 0.8162, 0.7104, 0.4709], ["Si", 0.6593, 0.8899, 0.3737], ["N", 0.5886, 0.0625, 0.5226], ["O", 0.1908, 0.1254, 0.2777], ["O", 0.9766, 0.3191, 0.897], ["N", 0.4765, 0.6051, 0.609], ["Ga", 0.7504, 0.7124, 0.34], ["O", 0.8323, 0.405, 0.687], ["O", 0.0785, 0.9337, 0.7203], ["Ga", 0.4849, 0.6048, 0.7362], ["Si", 0.3608, 0.8948, 0.7551], ["O", 0.6854, 0.5271, 0.854], ["N", 0.2327, 0.5956, 0.8574], ["N", 0.7424, 0.8854, 0.3221], ["O", 0.9268, 0.0766, 0.2609], ["N", 0.5169, 0.9087, 0.3701], ["Ga", 0.3427, 0.7776, 0.3992], ["O", 0.3119, 0.1524, 0.3608], ["Ga", 0.7606, 0.4111, 0.3692], ["O", 0.8208, 0.0414, 0.5199], ["O", 0.5743, 0.6068, 0.2887], ["N", 0.3494, 0.1376, 0.6805], ["O", 0.4033, 0.5979, 0.2259], ["N", 0.0648, 0.5321, 0.46], ["O", 0.3486, 0.9947, 0.7933], ["O", 0.2746, 0.0756, 0.8853], ["Si", 0.0187, 0.2263, 0.8631], ["Ga", 0.3251, 0.1282, 0.8192], ["Ga", 0.5726, 0.777, 0.6397], ["O", 0.2179, 0.7641, 0.7353], ["O", 0.2997, 0.512, 0.7717], ["N", 0.6436, 0.9287, 0.5977], ["O", 0.779, 0.1918, 0.4509], ["N", 0.1057, 0.817, 0.5283], ["O", 0.3625, 0.4569, 0.6923], ["N", 0.6797, 0.8413, 0.2278], ["N", 0.0357, 0.1965, 0.7268], ["O", 0.3138, 0.1199, 0.5768], ["Ga", 0.8068, 0.5305, 0.4655], ["N", 0.4842, 0.9854, 0.7082], ["O", 0.4535, 0.3075, 0.8166], ["O", 0.9045, 0.5892, 0.4023], ["Si", 0.4629, 0.5689, 0.4028], ["O", 0.3956, 0.0475, 0.2931], ["Si", 0.4689, 0.0963, 0.6713], ["Ga", 0.5195, 0.2724, 0.58], ["O", 0.3816, 0.8849, 0.5715], ["O", 0.8157, 0.8205, 0.5633], ["Si", 0.5448, 0.4766, 0.8233], ["O", 0.9156, 0.9716, 0.6614], ["O", 0.1363, 0.3367, 0.2618], ["N", 0.1621, 0.6953, 0.3725], ["O", 0.7116, 0.4138, 0.5989], ["O", 0.6752, 0.5065, 0.34], ["O", 0.4419, 0.5262, 0.8506], ["O", 0.6776, 0.3772, 0.4315], ["O", 0.5173, 0.5121, 0.4503], ["Ga", 0.6575, 0.7157, 0.465], ["N", 0.5758, 0.7746, 0.5129], ["Si", 0.898, 0.097, 0.7652], ["Si", 0.0794, 0.184, 0.2852], ["O", 0.9121, 0.5221, 0.8681], ["O", 0.3466, 0.605, 0.4231], ["Ga", 0.1978, 0.4768, 0.473], ["N", 0.9538, 0.7985, 0.8907], ["Ga", 0.6158, 0.1863, 0.4266], ["Ga", 0.548, 0.049, 0.3213], ["Si", 0.4644, 0.4761, 0.6457], ["Ga", 0.9333, 0.2272, 0.4002], ["N", 0.9425, 0.8241, 0.3456], ["N", 0.9325, 0.7055, 0.671], ["Si", 0.7618, 0.1493, 0.5089], ["Si", 0.7247, 0.8941, 0.5508], ["O", 0.6266, 0.5817, 0.1989], ["O", 0.6509, 0.2159, 0.3593], ["O", 0.1076, 0.316, 0.4314], ["O", 0.1252, 0.0301, 0.8116], ["Si", 0.4124, 0.3609, 0.4838], ["Si", 0.3369, 0.1515, 0.3026], ["O", 0.9157, 0.1743, 0.8164], ["Ga", 0.2291, 0.9286, 0.5724], ["O", 0.0999, 0.471, 0.688], ["Si", 0.5723, 0.6637, 0.2334], ["N", 0.623, 0.7243, 0.396], ["O", 0.1303, 0.9567, 0.6276], ["Si", 0.8475, 0.4313, 0.5669], ["O", 0.433, 0.0733, 0.432], ["Si", 0.0105, 0.9093, 0.7745], ["O", 0.1489, 0.2016, 0.6393], ["O", 0.6136, 0.5233, 0.6705], ["O", 0.1573, 0.9517, 0.4194], ["O", 0.8306, 0.2905, 0.5404], ["Ga", 0.0738, 0.8028, 0.3779], ["Ga", 0.9133, 0.7444, 0.5334], ["O", 0.8834, 0.9434, 0.7749], ["Ga", 0.1494, 0.6907, 0.5008], ["Ga", 0.9357, 0.9851, 0.3564], ["Ga", 0.4098, 0.5998, 0.5488], ["O", 0.0163, 0.1049, 0.8948], ["O", 0.256, 0.6092, 0.5278], ["O", 0.5158, 0.3403, 0.5188], ["Ga", 0.0735, 0.983, 0.8792], ["Si", 0.5871, 0.921, 0.7331], ["O", 0.6777, 0.0628, 0.2771], ["O", 0.9354, 0.3937, 0.3744], ["O", 0.5881, 0.5595, 0.7728], ["N", 0.396, 0.4466, 0.3596], ["N", 0.5527, 0.1363, 0.6178], ["H", 0.3719, 0.608, 0.1946], ["H", 0.2323, 0.4034, 0.2537], ["H", 0.7157, 0.6368, 0.1833], ["H", 0.6928, 0.8734, 0.1929], ["H", 0.3175, 0.1471, 0.9096], ["H", 0.8226, 0.4407, 0.8757], ["H", 0.8866, 0.7879, 0.9174], ["H", 0.2778, 0.6985, 0.8493]]}, "structure_after_r2scan": {"lattice_angstrom": [[11.0, 0.0, 0.0], [-5.5, 9.526, 0.0], [0.0, 0.0, 27.817]], "sites_fractional": [["Mo", 0.1088, 0.6883, 0.0408], ["S", 0.7754, 0.3516, 0.984], ["S", 0.7759, 0.3534, 0.0966], ["Mo", 0.2759, 0.0195, 0.0414], ["S", 0.9426, 0.6892, 0.9847], ["S", 0.9413, 0.6849, 0.0973], ["Mo", 0.1085, 0.187, 0.0414], ["S", 0.7767, 0.8545, 0.9854], ["S", 0.774, 0.8513, 0.0974], ["Mo", 0.2767, 0.5201, 0.0396], ["S", 0.9409, 0.1848, 0.9858], ["S", 0.9423, 0.1877, 0.0978], ["Mo", 0.4424, 0.8527, 0.0408], ["S", 0.1081, 0.5222, 0.9842], ["S", 0.1101, 0.5203, 0.0958], ["Mo", 0.4418, 0.3531, 0.0399], ["S", 0.1083, 0.0191, 0.9862], ["S", 0.1093, 0.0201, 0.0976], ["Mo", 0.6089, 0.6859, 0.0403], ["S", 0.2737, 0.3509, 0.9837], ["S", 0.277, 0.3552, 0.0965], ["Mo", 0.7755, 0.02, 0.0418], ["S", 0.444, 0.6877, 0.984], ["S", 0.4419, 0.6849, 0.0965], ["Mo", 0.6094, 0.1862, 0.0407], ["S", 0.2763, 0.854, 0.9846], ["S", 0.2758, 0.8528, 0.0973], ["Mo", 0.7767, 0.5196, 0.0398], ["S", 0.4424, 0.1858, 0.985], ["S", 0.4431, 0.1879, 0.0967], ["Mo", 0.942, 0.8524, 0.0416], ["S", 0.6093, 0.5199, 0.9834], ["S", 0.6099, 0.5182, 0.0949], ["Mo", 0.9414, 0.3523, 0.0406], ["S", 0.6098, 0.0193, 0.9848], ["S", 0.608, 0.0196, 0.0974], ["O", 0.759, 0.0495, 0.7427], ["O", 0.4917, 0.8478, 0.7799], ["Si", 0.5251, 0.4453, 0.3209], ["Si", 0.3124, 0.4967, 0.8322], ["N", 0.8956, 0.5512, 0.5291], ["Ga", 0.8806, 0.6648, 0.8451], ["N", 0.064, 0.1719, 0.3517], ["Ga", 0.1978, 0.3872, 0.7243], ["O", 0.3365, 0.4216, 0.5127], ["Ga", 0.2387, 0.2739, 0.392], ["Si", 0.7682, 0.9661, 0.2732], ["Si", 0.5628, 0.0064, 0.5839], ["O", 0.4223, 0.3278, 0.6167], ["O", 0.4666, 0.3045, 0.2899], ["Ga", 0.4749, 0.8649, 0.5063], ["O", 0.9354, 0.2224, 0.6478], ["Ga", 0.0515, 0.7086, 0.7303], ["Si", 0.3154, 0.0877, 0.421], ["Si", 0.2827, 0.1486, 0.633], ["O", 0.8199, 0.0046, 0.4041], ["O", 0.9867, 0.4633, 0.6086], ["Si", 0.0161, 0.8778, 0.6682], ["N", 0.9826, 0.7394, 0.7889], ["O", 0.1893, 0.3361, 0.8407], ["Si", 0.0161, 0.1416, 0.6681], ["N", 0.5916, 0.774, 0.7064], ["Ga", 0.091, 0.5183, 0.8889], ["Si", 0.968, 0.3842, 0.661], ["Si", 0.0472, 0.542, 0.4042], ["Ga", 0.7922, 0.5201, 0.6619], ["N", 0.3214, 0.2287, 0.4471], ["O", 0.3312, 0.805, 0.4658], ["O", 0.8243, 0.6975, 0.4739], ["Si", 0.6704, 0.8814, 0.3763], ["N", 0.6016, 0.0567, 0.5231], ["O", 0.2007, 0.1169, 0.2809], ["O", 0.9856, 0.3317, 0.8919], ["N", 0.4892, 0.6006, 0.6107], ["Ga", 0.7612, 0.7031, 0.3432], ["O", 0.8446, 0.3983, 0.6883], ["O", 0.0939, 0.9283, 0.7218], ["Ga", 0.504, 0.5995, 0.7374], ["Si", 0.3759, 0.8886, 0.7564], ["O", 0.7034, 0.5151, 0.8544], ["N", 0.2616, 0.6016, 0.8607], ["N", 0.7549, 0.8772, 0.3249], ["O", 0.9384, 0.0709, 0.2633], ["N", 0.527, 0.8984, 0.3727], ["Ga", 0.3524, 0.7681, 0.4022], ["O", 0.3221, 0.1459, 0.3634], ["Ga", 0.7708, 0.4009, 0.3731], ["O", 0.8329, 0.0335, 0.5216], ["O", 0.5903, 0.5956, 0.2898], ["N", 0.3648, 0.1335, 0.6818], ["O", 0.4046, 0.6211, 0.2434], ["N", 0.0756, 0.5232, 0.4616], ["O", 0.358, 0.985, 0.7947], ["O", 0.2735, 0.0588, 0.8853], ["Si", 0.0312, 0.2359, 0.8617], ["Ga", 0.3348, 0.1188, 0.82], ["Ga", 0.5861, 0.7722, 0.6415], ["O", 0.2343, 0.7567, 0.7364], ["O", 0.3202, 0.5143, 0.7728], ["N", 0.6558, 0.9231, 0.5989], ["O", 0.7945, 0.1859, 0.4529], ["N", 0.1197, 0.8159, 0.5288], ["O", 0.3778, 0.4513, 0.6938], ["N", 0.695, 0.8327, 0.231], ["N", 0.0528, 0.1927, 0.7278], ["O", 0.3287, 0.116, 0.5778], ["Ga", 0.8206, 0.5213, 0.469], ["N", 0.4984, 0.9797, 0.7093], ["O", 0.4673, 0.2969, 0.8193], ["O", 0.9145, 0.5792, 0.4047], ["Si", 0.4734, 0.5605, 0.4047], ["O", 0.4057, 0.0382, 0.2965], ["Si", 0.483, 0.0909, 0.6727], ["Ga", 0.535, 0.268, 0.5819], ["O", 0.395, 0.8804, 0.5725], ["O", 0.8256, 0.8119, 0.5651], ["Si", 0.5609, 0.4662, 0.8244], ["O", 0.9325, 0.9682, 0.6626], ["O", 0.1459, 0.3278, 0.2645], ["N", 0.1731, 0.6869, 0.3744], ["O", 0.7273, 0.41, 0.6], ["O", 0.6854, 0.4956, 0.3433], ["O", 0.46, 0.5187, 0.8518], ["O", 0.6901, 0.3673, 0.4355], ["O", 0.5277, 0.5028, 0.4517], ["Ga", 0.6671, 0.705, 0.4676], ["N", 0.5865, 0.7671, 0.5146], ["Si", 0.9129, 0.0932, 0.7652], ["Si", 0.0895, 0.1759, 0.2889], ["O", 0.9513, 0.5605, 0.8832], ["O", 0.3573, 0.5962, 0.4252], ["Ga", 0.2084, 0.4688, 0.4756], ["N", 0.9306, 0.8141, 0.8877], ["Ga", 0.6272, 0.1765, 0.4308], ["Ga", 0.5587, 0.0406, 0.325], ["Si", 0.4793, 0.4719, 0.647], ["Ga", 0.9453, 0.2195, 0.403], ["N", 0.9533, 0.8144, 0.3483], ["N", 0.9474, 0.7012, 0.6728], ["Si", 0.7759, 0.1429, 0.511], ["Si", 0.7353, 0.8862, 0.5523], ["O", 0.5748, 0.568, 0.1946], ["O", 0.6611, 0.2064, 0.3628], ["O", 0.1195, 0.3075, 0.4341], ["O", 0.1373, 0.0337, 0.8113], ["Si", 0.4252, 0.354, 0.4863], ["Si", 0.3468, 0.1426, 0.3056], ["O", 0.9273, 0.1705, 0.816], ["Ga", 0.2425, 0.924, 0.5739], ["O", 0.1129, 0.4662, 0.691], ["Si", 0.5686, 0.6612, 0.2387], ["N", 0.6343, 0.7151, 0.3982], ["O", 0.1462, 0.9517, 0.6291], ["Si", 0.864, 0.4258, 0.5693], ["O", 0.4435, 0.0628, 0.4329], ["Si", 0.0236, 0.9059, 0.7757], ["O", 0.1644, 0.1976, 0.6394], ["O", 0.6293, 0.5213, 0.6714], ["O", 0.1671, 0.9446, 0.4209], ["O", 0.8442, 0.284, 0.5426], ["Ga", 0.0843, 0.7932, 0.3806], ["Ga", 0.9271, 0.7395, 0.5357], ["O", 0.8953, 0.9382, 0.7749], ["Ga", 0.155, 0.6798, 0.5042], ["Ga", 0.9475, 0.9754, 0.3601], ["Ga", 0.4195, 0.593, 0.551], ["O", 0.0335, 0.1218, 0.8966], ["O", 0.2644, 0.5997, 0.5302], ["O", 0.5322, 0.3375, 0.5208], ["Ga", 0.0769, 0.9911, 0.8784], ["Si", 0.6029, 0.9169, 0.7341], ["O", 0.6873, 0.0528, 0.2803], ["O", 0.9469, 0.3846, 0.3762], ["O", 0.6031, 0.5477, 0.7737], ["N", 0.4062, 0.4387, 0.3611], ["N", 0.568, 0.132, 0.6191], ["H", 0.36, 0.6313, 0.2151], ["H", 0.2341, 0.4108, 0.2716], ["H", 0.6654, 0.5835, 0.185], ["H", 0.7165, 0.8585, 0.1958], ["H", 0.328, 0.1159, 0.9121], ["H", 0.8644, 0.4729, 0.8883], ["H", 0.8483, 0.8226, 0.9], ["H", 0.3169, 0.7068, 0.856]]}, "definitions": "The barrier for holes is the channel's valence edge less the insulator's, and that for electrons is the insulator's conduction edge less the channel's. By our own rule, the glass's valence edge passes over one filled level for every 20 anions, which in oxides usually puts it 0.2 to 0.7 eV under the highest, and with nitrogen can put it further. Its conduction edge passes over up to as many empty levels that are spread over fewer than ten atoms.", "run_times": ["r²SCAN and HSE06 on the channel in our DFT code, 2 runs (3 to 12 atoms): 8 to 30 s each on 16 vCPUs (AMD EPYC, Intel Xeon).", "melt, quench and vibrations of the glass with PET-MAD, 6 runs (126 atoms): 2,041 to 3,072 s each on 4 vCPUs (AMD EPYC).", "r²SCAN relaxation of the glass in our DFT code, 6 runs (126 atoms): 145 to 223 s each on 16 vCPUs (AMD EPYC).", "levels of the glass in our DFT code, once with HSE06 and twice with dielectric-dependent PBE0, 6 runs (126 atoms): 369 to 1,123 s each on 16 vCPUs (AMD EPYC, Intel Xeon).", "melt and quench of the film with PET-MAD, 16 runs (148 atoms): 1,185 to 3,159 s each on 4 vCPUs (AMD EPYC, Intel Xeon).", "relaxation of the sheet on the film with PET-MAD and D3, 16 runs (184 atoms): 229 to 668 s each on 4 vCPUs (AMD EPYC, Intel Xeon).", "r²SCAN+rVV10 relaxation of the stack in our DFT code, 16 runs (184 atoms): 61 to 153 s each on 16 vCPUs (AMD EPYC)."]}